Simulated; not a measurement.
{"formula": "Na2TeO4", "space_group": "Pbcn", "property": "electric field gradients and quadrupole couplings", "method": {"name": "r²SCAN", "program": "dft", "known_error": "In our tests on 74 crystals, 83 quadrupole couplings of various elements lay typically 10% from the measured ones, and within 25% four times in five, though small ones can be far off."}, "notes": ["The gradients are for atoms at rest. Vzz is the tensor's principal value of largest size. A coupling is the size of eQVzz/h, for the isotope's tabulated quadrupole moment Q (Stone, IAEA, INDC(NDS)-0833, 2021). A site's number counts its element's sites in the structure's order.", "Spin–orbit coupling is left out, which can move the gradients at and beside Te. In our tests it moved some heavy elements' by next to nothing, and Bi's in Bi₂Se₃ by over half.", "The remaining notes are on the crystal's structure and ground state.", "The gap in r²SCAN is typically 20 to 30% too narrow, by our tests."], "caution": "Some of these results are doubtful; see the notes after them.", "values": {"sites": {"Na1": {"Vzz_1e21_V_per_m2": -0.86, "asymmetry": 0.49, "Vzz_axis": "at 33° to its shortest bond (to O)", "isotope": "23Na", "quadrupole_coupling_size_MHz": 2.17, "highest_NQR_line_MHz": 1.13}, "Na2": {"Vzz_1e21_V_per_m2": -0.95, "asymmetry": 0.06, "Vzz_axis": "at 56° to its shortest bond (to O)", "isotope": "23Na", "quadrupole_coupling_size_MHz": 2.38, "highest_NQR_line_MHz": 1.19}, "Te": {"Vzz_1e21_V_per_m2": 12.1, "asymmetry": 0.76}, "O1": {"Vzz_1e21_V_per_m2": 10.9, "asymmetry": 1.0, "isotope": "17O", "quadrupole_coupling_size_MHz": 6.76, "highest_NQR_line_MHz": 1.79}, "O2": {"Vzz_1e21_V_per_m2": 13.7, "asymmetry": 0.08, "isotope": "17O", "quadrupole_coupling_size_MHz": 8.47, "highest_NQR_line_MHz": 2.54}}}, "structure": {"cell": {"a": 5.736, "b": 12.151, "c": 5.214}, "sites": [["Na", "4c", 0, 0.1415, 0.25], ["Na", "4c", 0, 0.7247, 0.25], ["Te", "4c", 0, 0.4282, 0.25], ["O", "8d", 0.1791, 0.4494, 0.5716], ["O", "8d", 0.2024, 0.3256, 0.1119]], "relaxed_in": "r²SCAN", "starting_structure": "a measured one from the Crystallography Open Database"}, "ground_state": {"method": "r²SCAN", "program": "dft", "energy_above_hull_meV_per_atom": 0, "magnetic_order": "none"}, "notes_on_the_results": {"notes": ["Where the asymmetry is near 1, Vzz's sign and axis say little."]}, "run_times": {"this_property": ["r²SCAN single point with electric field gradients (28 atoms, 147 k-points): 10 s on 16 vCPUs (AMD EPYC)."]}}